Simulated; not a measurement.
{"formula": "CaCuAs", "space_group": "P6_3/mmc", "property": "point defect", "of": {"defect": "Ca vacancy"}, "method": {"name": "HSE06 supercell at one k-point, with the atoms held where r²SCAN left them after a search in PBEsol, and corrected for its size", "program": "VASP 6.6.1, with our DFT code for the band gap and the permittivities, and pydefect 0.10.1 for the correction"}, "notes": ["Charges from +2 to −2 were calculated, in a supercell of 48 atoms whose images lie 10.7 Å apart. There, at one mean-value k-point, away from Γ, VASP relaxed eight defect structures with PBEsol, and then, with r²SCAN, the best at each charge that the defect held. A relaxation stops, often at its first step in the second functional, once it is predicted to gain under 4 meV more in the first or 8 meV in the second, and that gain is counted. One that runs out of steps may have up to 50 meV left. The size correction (after Kumagai and Oba) uses a static permittivity of 20 to 22 by axis.", "At a charge of 0 or above, the vacancy's holes can bond the anions around it in many ways. So further starting structures brought those anions together, or moved one towards the empty site. The most promising new structures, if any, were also relaxed in r²SCAN, and count where it finds them clearly lower. A still lower one isn't ruled out.", "A shallow level's depth isn't the hybrid's own, since the model takes its mass and permittivity from the study in r²SCAN."], "caution": "Some of these results are doubtful; see the notes after them.", "values": {"host_band_gap_eV": 0.52, "stable_charges": [0, -1, -2], "transition_levels": [{"charges": "0/-1", "above_valence_band_eV": 0.0, "below_conduction_band_eV": 0.52, "kind": "shallow acceptor"}, {"charges": "-1/-2", "above_valence_band_eV": 0.03, "below_conduction_band_eV": 0.49, "kind": "shallow acceptor"}]}, "structure": {"cell": {"a": 4.158, "c": 7.945}, "sites": [["Ca", "2a", 0, 0, 0], ["Cu", "2c", "1/3", "2/3", 0.25], ["As", "2d", "1/3", "2/3", 0.75]], "relaxed_in": "r²SCAN", "starting_structure": "a calculated one from the Materials Project"}, "ground_state": {"method": "r²SCAN", "program": "our DFT code", "energy_above_hull_meV_per_atom": 0, "magnetic_order": "none"}, "notes_on_the_results": {"notes": ["VASP then ran HSE06 on two of the defect's structures and on the perfect cell, with the atoms held. Those are the states that were stable in r²SCAN or might become so, and the hybrid hasn't tested any other charge. The valence-band top is the perfect cell's highest level, moved by r²SCAN's step from its k-point to the true top, and the gap of 0.5 eV is HSE06's by our DFT code.", "As the Fermi level rises through the gap, the defect's charge goes from 0 to −1, then −2. (0/−1) is shallow: no deeper state of its hole was found, and a hydrogen-like model with a calculated band mass of 0.2 free-electron masses binds it by under 0.01 eV. (−1/−2) is shallow: no deeper state of its hole was found, and a hydrogen-like model with a calculated band mass of 0.2 free-electron masses binds it by roughly 0.025 eV. No positive state was found to be stable in the gap.", "Counting from the valence-band top, the study from r²SCAN's energies, in the same gap, has (0/−1) shallow, under 0.01 eV from the valence-band top by a hydrogen-like model; (−1/−2) shallow, about 0.025 eV from the valence-band top by a hydrogen-like model.", "At a charge of −2, its 6 nearest Cu (at first 3.12 Å away) move about 0.05 Å inwards, and its 6 nearest As (at first 3.12 Å away) move about 0.05 Å outwards.", "In HSE06 some of the charge is in a band at a charge of −1, so that state is left out.", "These further numbers aren't settled. A state at a charge of −1 isn't counted, since some of the charge is in a band. If it is counted, then by HSE06's own states, at −1 and −2, (−1/−2) lies 0.19 eV inside the valence band. The energy of so spread a hole depends on the cell. At its one k-point, the perfect crystal's highest filled level lies 0.62 eV below the valence-band top, and the hole gains up to 0.14 eV by exchange with itself.", "With so narrow a gap in r²SCAN the bands are far from parabolic, so the band mass is rough, and so is a shallow level's depth.", "The remaining notes are on the crystal's structure and ground state.", "In r²SCAN, a gap as narrow as this crystal's is often half the real one, or less."], "on_the_method": {"known_error": "This sort of defect wasn't checked systematically, but donors' levels deeper than 0.1 eV were 0.3 eV from measured ones on average, and anion vacancies' 0.5 eV."}}, "run_times": {"this_property": ["Our DFT code, r²SCAN single point (6 atoms, 108 k-points): 4 s on 4 vCPUs (AMD EPYC).", "Our DFT code, HSE06 single point with band energies (6 atoms, 196 k-points, bands at 2 k-points): 40 s on 16 vCPUs (AMD EPYC).", "Our DFT code, r²SCAN single point with band energies (6 atoms, 196 k-points, bands at 4 k-points): 6 s on 4 vCPUs (AMD EPYC).", "Our DFT code, r²SCAN DFPT Γ-point phonons, permittivity and Born charges with their ground state (6 atoms, 256 k-points, further k-points of its own for the field's response): 41 s on 16 vCPUs (AMD EPYC).", "pydefect, finite-size charge corrections, 7 runs: 2 to 3 s each on 4 vCPUs (AMD EPYC), summing to 19 s.", "Its runs, timed or not, include those on the perfect crystal, and the semilocal search for the defect's structures."]}}